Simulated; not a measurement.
{"formula": "YbGa2", "space_group": "P6_3/mmc", "property": "Raman spectrum", "method": {"name": "harmonic modes at Γ, from force constants by perturbation theory in r²SCAN", "program": "Our DFT code, with our own scripts for the modes and their symmetries", "known_error": "In our tests on 8 metals, half of 23 measured Raman lines were met within 2.1%, but three were 13 to 15% off."}, "notes": ["The lines' areas aren't calculated.", "The k-points can move a metal's low modes far: in our tests a denser mesh raised one by half in one metal, and made a large imaginary one real in another.", "The values leave out spin–orbit coupling.", "The remaining notes are on the crystal's structure and ground state.", "r²SCAN binds trivalent Yb too weakly, by about 0.6 eV for each Yb atom beyond its usual error, and divalent YbCl₂ by 0.4, in our tests against measurement. It also puts Yb's filled 4f levels too high, which narrows the gap of a compound of divalent Yb or closes it."], "caution": "Some of these results are doubtful; see the notes after them.", "values": {"lines_allowed_by_symmetry": 4, "strongest_line_cm-1": null, "strongest_line_percent_of_area": null, "strongest_line_efficiency_1e-9_per_cm_per_sr": null, "total_efficiency_1e-9_per_cm_per_sr": null, "lines": [{"frequency_cm-1": 91, "symmetry": "E2g", "kinetic_energy_and_motion": "Yb 96%"}, {"frequency_cm-1": 137, "symmetry": "A1g", "kinetic_energy_and_motion": "Ga 100%"}, {"frequency_cm-1": 210, "symmetry": "E2g", "kinetic_energy_and_motion": "Ga 96%"}, {"frequency_cm-1": 213, "symmetry": "E1g", "kinetic_energy_and_motion": "Ga 100%"}], "optical_modes_by_where_symmetry_allows_them": {"Raman": "A1g + E1g + 2E2g", "infrared": "A2u + E1u", "neither Raman nor infrared": "2B1g + B2u + E2u"}}, "structure": {"cell": {"a": 4.41, "c": 7.156}, "sites": [["Yb", "2b", 0, 0, 0.25], ["Ga", "4f", "1/3", "2/3", 0.0401]], "relaxed_in": "r²SCAN", "starting_structure": "a measured one from the Crystallography Open Database"}, "ground_state": {"method": "r²SCAN", "program": "our DFT code", "energy_above_hull_meV_per_atom": 0, "magnetic_order": "none"}, "notes_on_the_results": {"notes": ["In r²SCAN the crystal has no gap, so any laser would be in resonance.", "A separate calculation of its harmonic spectrum, by frozen waves, found no imaginary mode at its own wavevectors.", "The remaining notes are on the crystal's structure and ground state.", "Only estimates put some other structures of this formula higher, so one may still be lower. They rest partly on a stored DFT result in VASP's r²SCAN, shifted by a fit to the scale of our DFT code's r²SCAN, and partly on a structure that a learned potential relaxed, and DFT didn't.", "Spin–orbit coupling takes the ground state's density of states at the Fermi level from 0.29 to 1.92 per eV per atom. So large a change may come from a sharp peak, and is then unreliable."]}, "run_times": {"this_property": ["Our DFT code, r²SCAN DFPT Γ-point phonons with their ground state (6 atoms, 847 k-points): 6.5 min on 16 vCPUs (Intel Xeon)."]}}